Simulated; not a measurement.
{"formula": "ScMgPdPt", "space_group": "F-43m", "property": "Bader charges", "method": {"name": "r²SCAN, with Bader's analysis of the density", "program": "our DFT code", "known_error": "In our tests on over 100 crystals, our DFT code's and VASP's mean charges of an element differed by 0.01 e in the median, and by about 0.3 e at most, in perchlorates, where our DFT code's match a calculation with all the electrons."}, "notes": ["A Bader charge is not an oxidation state: in a salt it's usually smaller, and in an alloy it also counts how the atoms share the space.", "Our own script averages the atoms' charges, and gives any maximum of the density on a bond between two like atoms of a non-metal or metalloid to those atoms.", "Electrons between the atoms, as in an electride, count as an atom's unless the density has a maximum there.", "The values leave out spin–orbit coupling."], "values": {"mean_charges_e": {"Sc": 1.66, "Mg": 1.59, "Pd": -1.23, "Pt": -2.02}, "mean_basin_volumes_Å3": {"Sc": 10.1, "Mg": 5.5, "Pd": 23.0, "Pt": 28.2}}, "structure": {"cell": {"a": 6.441}, "sites": [["Sc", "4a", 0, 0, 0], ["Mg", "4b", 0.5, 0.5, 0.5], ["Pd", "4c", 0.25, 0.25, 0.25], ["Pt", "4d", 0.75, 0.75, 0.75]], "relaxed_in": "r²SCAN", "starting_structure": "a calculated one from the Open Quantum Materials Database"}, "ground_state": {"method": "r²SCAN", "program": "our DFT code", "energy_above_hull_meV_per_atom": 8, "magnetic_order": "none"}, "run_times": {"this_property": ["Our DFT code, r²SCAN single point with Bader charges (4 atoms, 15×15×15 k-mesh): 11 s on 4 vCPUs (AMD EPYC)."]}}